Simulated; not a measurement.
{"series": "Mean threshold displacement energies of Te", "what_changes": "the crystal", "about": "These values are gathered from the members' own records, and the series may have further members that aren't given here. A pair of members is compared in the methods that have both. The methods disagree on it if two put it in opposite orders, each by more than any stated margin, and it's otherwise too close to tell if one is within that margin. Signs are counted likewise. A percentage is null where the mean size is within the margin. Agreement between methods doesn't show that they're right.", "quantities": [{"quantity": "the mean over random directions of the threshold for any lasting damage, in eV", "methods_and_checks": ["Molecular dynamics in r²SCAN, in VASP, from rest, in cells of about 140 to 200 atoms. The damage may be among any of the crystal's elements, and not only the struck one. In crystals of this sort these thresholds haven't been checked against measurements. In oxides, the same method's least thresholds for O came out 60% and 72% under two measured ones."], "members": [{"member": "Te, bonded to 3 Sb, in Sb2Te3 (tetradymite structure)", "note": "It's the mean of only 6 directions, with a standard error of 12%. In 2 of its 6 directions, the kick empties a site of another element, and none of Te.", "r²SCAN": 15.9}, {"member": "Te, bonded to 6 Sb, in Sb2Te3 (tetradymite structure)", "note": "It's the mean of only 6 directions, with a standard error of 23%. In 2 of its 6 directions, the kick empties a site of another element, and none of Te.", "r²SCAN": 19.4}]}, {"quantity": "the mean over random directions of the threshold for a vacancy and an interstitial, in eV", "methods_and_checks": ["Molecular dynamics in r²SCAN, in VASP, from rest, in cells of about 140 to 200 atoms. The damage may be among any of the crystal's elements, and not only the struck one. In crystals of this sort these thresholds haven't been checked against measurements. In oxides, the same method's least thresholds for O came out 60% and 72% under two measured ones."], "members": [{"member": "Te, bonded to 3 Sb, in Sb2Te3 (tetradymite structure)", "note": "It's the mean of only 6 directions, with a standard error of 12%. In 2 of its 6 directions, the kick empties a site of another element, and none of Te.", "r²SCAN": 15.9}, {"member": "Te, bonded to 6 Sb, in Sb2Te3 (tetradymite structure)", "note": "It's the mean of only 6 directions, with a standard error of 23%. In 2 of its 6 directions, the kick empties a site of another element, and none of Te.", "r²SCAN": 19.4}]}]}